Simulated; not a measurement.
{"formula": "Ba2P2TeO9", "space_group": "P-1", "property": "point defect", "of": {"defect": "Sb on Te's site"}, "method": {"name": "DD-RSH-CAM supercell at one k-point, with the atoms held where r²SCAN left them after a search in PBEsol, and corrected for its size", "program": "VASP 6.6.1, with our DFT code for the band gap and the permittivities, and pydefect 0.10.1 for the correction", "known_error": "Seventeen donors' levels were 0.19 eV from measured ones on average, but the six deeper than 0.1 eV were 0.4 off and the worst 1.7."}, "notes": ["Charges from +1 to −1 were calculated, in a supercell of 84 atoms whose images lie 10.3 Å apart. There, at one mean-value k-point, away from Γ, VASP relaxed nine defect structures with PBEsol, and then, with r²SCAN, the best at each charge that the defect held. A relaxation stops, often at its first step in the second functional, once it is predicted to gain under 4 meV more in the first or 8 meV in the second, and that gain is counted. One that runs out of steps may have up to 50 meV left. The size correction (after Kumagai and Oba) uses a static permittivity of 8.0 to 15.3 by axis.", "VASP then ran DD-RSH-CAM on four of the defect's structures and on the perfect cell, with the atoms held. Those are the states that were stable in r²SCAN or might become so, and the hybrid hasn't tested any other charge. The valence-band top is the perfect cell's highest level, moved by r²SCAN's step from its k-point to the true top, and the gap of 7.1 eV is DD-RSH-CAM's by our DFT code. These values leave out spin–orbit coupling, which narrows the ground state's gap by 0.03 eV. DD-RSH-CAM's share of exact exchange falls from 100% at short range to 32% at long range, which is the inverse of the crystal's electronic permittivity, and is half way between at 0.3 Å.", "Only the nearest neighbours are listed, so longer bonds may be left out.", "In our tests on nine oxides of Zn, Cd or main-group metals, DD-RSH-CAM's gap was always wider than the measured one, by 0.7 eV on average. So this gap may be too wide, and levels may lie nearer one edge or both than is given.", "The remaining notes are on the crystal's structure and ground state.", "The gap in r²SCAN is typically 20 to 30% too narrow, by our tests."], "caution": "Some of these results are doubtful; see the notes after them.", "values": {"host_band_gap_eV": 7.08, "stable_charges": [1, -1], "transition_levels": [{"charges": "+1/-1", "above_valence_band_eV": 3.25, "below_conduction_band_eV": 3.83}]}, "structure": {"cell": {"a": 6.955, "b": 7.407, "c": 8.934, "alpha": 76.84, "beta": 80.1, "gamma": 75.66}, "sites": [["Ba", "2i", 0.1027, 0.3834, 0.2434], ["Ba", "2i", 0.3673, 0.8052, 0.4173], ["P", "2i", 0.1381, 0.1213, 0.6463], ["P", "2i", 0.3775, 0.5193, 0.8172], ["Te", "2i", 0.3525, 0.8883, 0.9555], ["O", "2i", 0.0366, 0.7083, 0.3494], ["O", "2i", 0.0687, 0.9352, 0.6745], ["O", "2i", 0.199, 0.5261, 0.94], ["O", "2i", 0.2767, 0.1104, 0.7763], ["O", "2i", 0.2799, 0.149, 0.4942], ["O", "2i", 0.3302, 0.5211, 0.6568], ["O", "2i", 0.3792, 0.0726, 0.0998], ["O", "2i", 0.4476, 0.6544, 0.1439], ["O", "2i", 0.4688, 0.6999, 0.8051]], "relaxed_in": "r²SCAN", "starting_structure": "a calculated one from the Materials Project"}, "ground_state": {"method": "r²SCAN", "program": "our DFT code", "energy_above_hull_meV_per_atom": 0, "magnetic_order": "none"}, "notes_on_the_results": {"notes": ["As the Fermi level rises through the gap, the defect's charge goes from +1 to −1. (+1/−1) lies 3.25 eV above the valence-band top and 3.83 eV below the conduction-band bottom. It takes more than one electron at once (negative U), and there the charge 0 lies 0.11 eV higher.", "Counting from the valence-band top, the study from r²SCAN's energies, in HSE06's gap of 5.2 eV, has (+1/0) unsettled at 1.52 eV; (0/−1) at 2.02 eV. That puts (0/−1) 3.14 eV below HSE06's conduction-band bottom. That study's energy at a charge of 0 isn't plain r²SCAN's, whose self-interaction tends to spread a carrier. The trapped hole's energy is taken from its orbital, as calculated in the same structure without that carrier.", "At a charge of −1, it has 5 O at 2.05 to 2.29 Å, where Te had 5 O at 1.92 to 2.18 Å. At a charge of +1, it has 5 O at 1.90 to 1.99 Å, where Te had 5 O at 1.92 to 2.18 Å, and lies 0.5 Å off the site, and one O atom has moved 1.0 Å off its site.", "At a charge of 0, DD-RSH-CAM leaves a force of 1.9 eV/Å, net of any in the perfect cell, on an atom of a localised state that misses being stable by 0.11 eV, so that state might gain up to some tenths of an eV by relaxing. With self-interaction taken out, the study in r²SCAN traps a hole 2.02 eV from the valence-band top, at a charge of 0. Methods can differ by half an eV or more on such a carrier, even on one structure."]}, "run_times": {"this_property": ["Our DFT code, r²SCAN DFPT permittivity and Born charges with their ground state (28 atoms, 24 k-points, further k-points of its own for the field's response): 32 s on 16 vCPUs (AMD EPYC).", "Our DFT code, RPA@r²SCAN dielectric matrix at one q-point with its ground state (28 atoms, 2 k-points, 1,798 empty bands, 150 eV screening cutoff): 49 s on 16 vCPUs (AMD EPYC).", "Our DFT code, DD-RSH-CAM single point (28 atoms, 18 k-points): 3.1 min on 16 vCPUs (AMD EPYC).", "Our DFT code, DD-RSH-CAM's screened stand-in single point with band energies (28 atoms, 18 k-points, bands at 3 k-points): 3.0 min on 16 vCPUs (AMD EPYC).", "Our DFT code, r²SCAN single point (28 atoms, 24 k-points): 24 s on 4 vCPUs (AMD EPYC).", "Our DFT code, HSE06 single point with band energies (28 atoms, 18 k-points, bands at 3 k-points): 4.6 min on 16 vCPUs (AMD EPYC).", "Our DFT code, r²SCAN single point with band energies (28 atoms, 48 k-points, bands at 4 k-points): 13 s on 16 vCPUs (AMD EPYC).", "Our DFT code, r²SCAN DFPT Γ-point phonons, permittivity and Born charges with their ground state (28 atoms, 24 k-points, further k-points of its own for the field's response): 83 s on 16 vCPUs (AMD EPYC).", "pydefect, finite-size charge corrections, 17 runs: 2 to 3 s each on 4 vCPUs (AMD EPYC), summing to 41 s.", "Its runs, timed or not, include those on the perfect crystal, and the semilocal search for the defect's structures."]}}